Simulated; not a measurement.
{"formula": "Rb2Na2CeO4", "space_group": "C2/m", "property": "relaxed structure and formation energy", "method": {"name": "r²SCAN", "program": "dft", "known_error": "On oxides and halides in our tests, it missed measured formation enthalpies by 0.07 eV per atom and volumes by 1% on average."}, "notes": ["A learned potential took the relaxation's first steps, and DFT finished it. No distortion of lower symmetry was looked for, except any that an order of spins or orbitals brings, so the crystal may be unstable against one.", "The hull is built from a list of measured and predicted phases of these elements, in the same method. Most of those were relaxed by a learned potential and then loosely by DFT, which in a few left the potential's cell as it was.", "A label such as O1 counts that element's sites, in the structure's order.", "The formation energy is relative to bcc Rb, bcc Na, fcc Ce and O₂ molecules.", "Our list of phases has no other structure of this formula, so none was compared.", "The gap in r²SCAN is typically 20 to 30% too narrow, by our tests."], "values": {"formation_energy_eV_per_atom": -2.172, "energy_above_hull_meV_per_atom": 0, "cohesive_energy_eV_per_atom": 4.28, "band_gap_eV": 2.59, "gap_is_direct": false, "least_direct_gap_eV": 2.6, "density_g_per_cm3": 4.14, "volume_Å3_per_atom": 18.76, "magnetic_order": "none", "dimensions_of_bonding": 3, "is_polar": false, "nearest_neighbours_Å": {"Ce–O": 2.21, "Na–O": 2.28, "Rb–O": 2.77}, "neighbours": {"Rb": "5 O (1 at 2.77, 2 at 2.83 and 2 at 3.02 Å)", "Na": "4 O (3 at 2.28 and 1 at 2.34 Å) [NaO₄, with angles of 89, 106, 108 and 153°]", "Ce": "6 O (2 at 2.21 and 4 at 2.36 Å) [CeO₆ octahedron, angles 77 to 103°]", "O1": "1 Ce at 2.21 Å, 3 Na (2 at 2.28 and 1 at 2.34 Å) and 2 Rb at 2.83 Å", "O2": "1 Na at 2.28 Å, 2 Ce at 2.36 Å and 3 Rb (1 at 2.77 and 2 at 3.02 Å)"}, "shortest_distances_of_other_pairs_Å": {"Na–Na": 2.79, "Na–Ce": 3.25, "Rb–Na": 3.44, "Rb–Rb": 3.69, "Ce–Ce": 3.7, "Rb–Ce": 3.85}, "lowest_mixture_of_other_formulas": [{"formula": "Rb2CeO3", "space_group": "C2/m", "share_of_atoms": 0.667, "formation_energy_eV_per_atom": -2.564, "structure_is_from": "the Materials Project"}, {"formula": "Na2O", "space_group": "Fm-3m", "share_of_atoms": 0.333, "formation_energy_eV_per_atom": -1.356, "structure_is_from": "the Materials Project"}], "energy_above_that_mixture_meV_per_atom": -11}, "structure": {"cell": {"a": 13.012, "b": 3.7, "c": 9.13, "beta": 129.79}, "sites": [["Rb", "4i", 0.1697, 0, 0.7758], ["Na", "4i", 0.3507, 0, 0.6211], ["Ce", "2a", 0, 0, 0], ["O", "4i", 0.1985, 0, 0.2882], ["O", "4i", 0.439, 0, 0.0909]], "relaxed_in": "r²SCAN", "before_relaxation": {"source": "a calculated one from the Alexandria database", "space_group": "C2/m", "cell": {"a": 13.148, "b": 3.733, "c": 9.216, "beta": 129.61}, "sites": [["Rb", "4i", 0.1719, 0, 0.7767], ["Na", "4i", 0.3525, 0, 0.6222], ["Ce", "2a", 0, 0, 0], ["O", "4i", 0.1971, 0, 0.2871], ["O", "4i", 0.4388, 0, 0.0892]]}}, "notes_on_the_results": {"notes": ["Through its 4 O, Na shares edges with 2 Na and 2 Ce, and corners with 2 Na (Na–O–Na 108°) and 1 Ce. Through its 6 O, Ce shares edges with 4 Na and 2 Ce, and corners with 2 Na. That count leaves out Rb.", "The relaxed crystal is itself among the listed phases, one from Alexandria.", "No moments survive from a start with parallel spins.", "The band gap is indirect, from a point near k = (1, 0.13, −0.5) to the zone-boundary point k = (0, 0, 0.5). The least direct gap lies at the zone-boundary point k = (1, 0, −0.5). Here k is in the reciprocal axes of the conventional cell."]}, "run_times": {"relaxation_and_ground_state": ["The learned potential PET-MAD, first guess at the structure, which DFT may not use (9 atoms): 14 s on 4 vCPUs (AMD EPYC).", "r²SCAN single point, 2 runs (9 atoms): 11 s (60 k-points, spin-polarised) and 22 s (240 k-points) on 4 vCPUs.", "r²SCAN relaxation (9 atoms, 60 k-points, 9 steps): 41 s on 4 vCPUs (AMD EPYC 9R45).", "r²SCAN single point with band energies, 2 runs (9 atoms, 60 k-points): 10 s (bands at 21 k-points) and 15 s (bands at 97 k-points) on 4 vCPUs (Intel Xeon).", "Together these used 7.5 vCPU-minutes."]}}